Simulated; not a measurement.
{"formula": "Ba3Bi2RuO9", "space_group": "P-1", "property": "band gap and magnetic moments under pressure", "method": {"name": "r²SCAN, from cells of slightly less and more volume with the shape and atoms relaxed, at 0 K", "program": "dft", "known_error": "In our tests of r²SCAN on nine mostly stiff crystals without moments, the gap's dE/d ln V was on average 1.0 eV from the measured one and its dE/dP 7 meV per GPa, though a soft crystal's error per GPa can be many times that, and those tests say nothing of a magnet's slopes."}, "notes": ["The slopes leave out spin–orbit coupling, which can change them.", "The remaining notes are on the crystal's structure and ground state.", "With spin–orbit coupling a gap in r²SCAN is usually too narrow, so it needn't be nearer the real one than the gap without.", "The magnetic orders were compared without spin–orbit coupling, which is strong on Ru, and can change which is lowest.", "r²SCAN can choose the wrong magnetic order, or give one to a crystal that really has none."], "caution": "Some of these results are doubtful; see the notes after them.", "values": {"gap_slope_with_pressure_meV_per_GPa": null, "gap_slope_with_log_volume_eV": null, "least_direct_gap_slope_with_log_volume_eV": 1.35, "log_moment_slope_with_log_volume": 0.03, "hydrostatic_bulk_modulus_GPa": 120}, "structure": {"cell": {"a": 6.026, "b": 8.602, "c": 10.51, "alpha": 65.68, "beta": 72.88, "gamma": 89.48}, "sites": [["Ba", "2i", 0.1787, 0.4173, 0.6565], ["Ba", "2i", 0.1741, 0.9297, 0.6578], ["Ba", "2i", 0.5003, 0.7616, 0.0049], ["Bi", "1a", 0, 0, 0], ["Bi", "1c", 0, 0.5, 0], ["Bi", "2i", 0.3282, 0.3303, 0.33], ["Ru", "2i", 0.3315, 0.8344, 0.3331], ["O", "2i", 0.0079, 0.7533, 0.4647], ["O", "2i", -0.0298, 0.7296, 0.0241], ["O", "2i", 0.088, 0.3913, 0.1974], ["O", "2i", 0.212, 0.9284, 0.1623], ["O", "2i", 0.3534, 0.6139, 0.3196], ["O", "2i", 0.3469, 0.0761, 0.8065], ["O", "2i", 0.3076, 0.0579, 0.3511], ["O", "2i", 0.3571, 0.5844, 0.8732], ["O", "2i", 0.4543, 0.7465, 0.4989]], "relaxed_in": "r²SCAN", "starting_structure": "a calculated one from the Materials Project"}, "ground_state": {"method": "r²SCAN", "program": "dft", "energy_above_hull_meV_per_atom": 2, "band_gap_eV": 0.8, "band_gap_with_spin_orbit_eV": 0.7, "magnetic_order": "antiferromagnetic"}, "notes_on_the_results": {"notes": ["With 2% less and more volume (steps of 0.02 in ln V), and the shape and atoms relaxed, in the same magnetic order, the pressure changes by +2.58 and −2.22 GPa, which is a bulk modulus of 120 GPa. Each 1% of volume changes a by 0.39%, b by 0.28% and c by 0.35%, and the angles too.", "The r²SCAN gap changes by −21 meV when squeezed and by +12 meV when stretched. Those make no single slope, as the top of the valence bands moves to another k-point when stretched. The squeezed side alone gives a dE/d ln V of 1.03 eV and the stretched side 0.58, and neither counts as a result.", "The least direct gap changes by −28 meV when squeezed and by +26 meV when stretched, so its dE/d ln V is 1.35 eV and its dE/dP is −11.2 meV per GPa.", "The integral of the spin density's size, which is 0.21 μB per atom, changes by −0.10% when squeezed and by +0.02% when stretched, so d ln m/d ln V is 0.03.", "Its elastic constants didn't settle whether the structure is mechanically stable, and these results are for it with its symmetry kept.", "The remaining notes are on the crystal's structure and ground state.", "Without a U, the gap in r²SCAN of a compound with moments on an open d shell can be several times too narrow."]}, "run_times": {"this_property": ["r²SCAN relaxation in a fixed cell, 11 runs (30 atoms, 96 k-points, spin-polarised): from 4.8 min to 9.5 min (both of those: 7 steps) on 16 vCPUs, summing to 66 min.", "r²SCAN single point with band energies, 3 runs (30 atoms, 96 k-points, bands at 82 k-points, spin-polarised): 2.1 to 2.2 min each on 16 vCPUs (AMD EPYC), summing to 6.6 min.", "Together these used 19 vCPU-hours."]}}